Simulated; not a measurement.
{"formula": "Rb2KAs2Cl9", "space_group": "P321", "property": "band gap under pressure", "method": {"name": "r²SCAN+rVV10, from cells of slightly less and more volume with the shape and atoms relaxed, at 0 K", "program": "dft", "known_error": "In our tests of r²SCAN on nine mostly stiff crystals without moments, the gap's dE/d ln V was on average 1.0 eV from the measured one and its dE/dP 7 meV per GPa, though a soft crystal's error per GPa can be many times that."}, "notes": ["The remaining notes are on the crystal's structure and ground state.", "The gap of a halide in r²SCAN+rVV10 is typically 25 to 35% too narrow, by our tests."], "values": {"gap_slope_with_pressure_meV_per_GPa": -169, "gap_slope_with_log_volume_eV": 3.06, "least_direct_gap_slope_with_log_volume_eV": 3.06, "hydrostatic_bulk_modulus_GPa": 18.2}, "structure": {"cell": {"a": 7.115, "c": 8.755}, "sites": [["Rb", "2d", "1/3", "2/3", 0.323], ["K", "1a", 0, 0, 0], ["As", "2d", "1/3", "2/3", 0.8094], ["Cl", "3e", 0.4675, 0, 0], ["Cl", "6g", 0.1619, 0.8147, 0.6657]], "relaxed_in": "r²SCAN+rVV10", "starting_structure": "a calculated one, made by putting other elements into a structure from the Materials Project or the Crystallography Open Database and relaxing it with the learned potential PET-OMat"}, "ground_state": {"method": "r²SCAN+rVV10", "program": "dft", "energy_above_hull_meV_per_atom": 1, "band_gap_eV": 2.57, "magnetic_order": "none"}, "notes_on_the_results": {"notes": ["With 2% less and more volume (steps of 0.02 in ln V), and the shape and atoms relaxed, the pressure changes by +0.39 and −0.34 GPa, which is a bulk modulus of 18.2 GPa. Each 1% of volume changes a by 0.38% and c by 0.24%.", "The r²SCAN+rVV10 gap changes by −60 meV when squeezed and by +62 meV when stretched, so dE/d ln V is 3.06 eV and dE/dP is −168.7 meV per GPa.", "The gap stays direct, so the least direct gap has nearly the same slope."]}, "run_times": {"this_property": ["r²SCAN+rVV10 relaxation in a fixed cell, 5 runs (14 atoms, 135 k-points): from 13 s (1 step) to 42 s (5 steps) on 16 vCPUs (Intel Xeon), summing to 2.1 min.", "r²SCAN+rVV10 single point with band energies, 3 runs (14 atoms, 36 k-points, bands at 20 k-points): 18 s each on 4 vCPUs (Intel Xeon), summing to 54 s.", "Together these used 37 vCPU-minutes."]}}